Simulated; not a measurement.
{"material": "amorphous SiO₂/largely crystalline HfO₂ with an oxide layer of 75% Tc and 25% B", "family": "dipole layers between amorphous silica and largely crystalline hafnia", "design": {"dopant": "B", "codopant": "Tc", "share": 75}, "added_cations_1e14_per_cm2": {"B": 1.81, "Tc": 5.44}, "method": "Learned potentials made this structure. NEP89 quenched the two films, and PET-MAD relaxed them, and then, with every mass set to 25 u, melted the middle of the stack at 5000 K, held it at 3200 K for 4.5 ps, cooled it to 1400 K in 9 ps and then to 100 K, and relaxed it. r²SCAN at 500 eV (PAW, Γ point, dipole correction) then relaxed it for up to 12 steps, towards 0.12 eV/Å. Atoms tagged 0 stayed where the potentials put them, and those tagged 2 moved as one body. The undoped stacks' and crystalline oxides' values were calculated beforehand in the DFT code, with the same PAW files. A threshold shift is the vacuum step of a blank, which is the same stack with a layer of HfO₂, less this stack's. In trials with Tc alone, no chain of bonds joined the silica to the hafnia in 8 of 11 cells. The shift of such a cell is that of two separate faces with the oxide between them, and not of a bonded gate stack.", "check_against_measurements": "This method missed its check: for six elements, differences between mean shifts were 0.32 V off, where 0.25 was allowed and predicting no change gives 0.44. That supports a large change's direction, and not its size. The other quantities are unchecked. No measured shift was compared for B. No measured shift was compared for Tc.", "limits": "There is no silicon channel, gate metal or fixed charge, and the layer was put at the interface by hand. The potentials have no explicit long-range electrostatics. PET-MAD's energies favour large dipoles more than r²SCAN's do, so it probably exaggerates differences between layers. The slab's free faces can set its gap. The melt's height is fixed by an assumed volume for each oxide, which the added thickness mostly repeats.", "note": "This is one small glass. Its step scatters from glass to glass by 0.6 to 1.2 V, depending on the layer, so only the mean of many is a prediction. A state's shares are as the DFT code divides it among the atoms, and another division would give other shares.", "zero_of_the_shifts": "The blank only adds HfO₂ to HfO₂, which should shift nothing, yet its vacuum step lies 0.26 ± 0.05 V from that of the stack with no layer, for an unknown cause. So the zero of these shifts is unsure by about that much, and those from the blank were mostly more negative than the measured ones.", "r2SCAN": {"vacuum_step_hafnia_less_silica_eV": -1.19, "slab_gap_eV": 1.871, "highest_filled_state_shares": {"O": 0.95, "Si": 0.0, "Hf": 0.04, "B": 0.0, "Tc": 0.0}, "lowest_empty_state_shares": {"O": 0.48, "Si": 0.01, "Hf": 0.01, "B": 0.0, "Tc": 0.5}, "threshold_shift_V": -0.272, "largest_force_left_eV_per_angstrom": 0.081, "dopants": {"B": {"effective_coordination_number": 2.49, "oxygen_bond_angstrom": 1.317, "share_of_its_oxygens_on_Si": 0.0, "share_of_its_oxygens_on_Hf": 0.8}, "Tc": {"effective_coordination_number": 3.86, "oxygen_bond_angstrom": 1.716, "share_of_its_oxygens_on_Si": 0.12, "share_of_its_oxygens_on_Hf": 0.38}}, "Si_O_Si_bridges": 46, "oxygens_on_one_Si": 4, "O_O_bonds": 0}, "structure_from_the_learned_potentials": {"cell_angstrom": [10.5, 10.5, 32.0], "elements": "O Si O O O O O O O O O O O Si Si Si O O Si Si O O O O Si Si O Si Si O Si O Si O O O O Si O Si Si O O O Si O O O O O Si O O O O O O O Si O Si O Si O O Si Si Si Si O O O Hf O O Hf Hf O O O O O O O O O O O O Hf O O O Hf O Hf O O O O O O Hf O Hf O O Hf Hf Hf O O Hf O O O Hf Hf O O O O Hf O Hf Hf O Hf O Hf O Hf O O Hf Hf O O O Hf O O O Hf O O O B O Tc Tc O O O O O B Tc O O O Tc O O O O O O O O O O Tc Tc O O", "tags": "01100111000100001100110111110001100100111000001010010110000111100011001111121122222111212221111211212221112211212222112211212122112221122211121211111111111111111111111111111111", "positions_angstrom": [[9.02, 7.674, 6.334], [8.214, 7.913, 12.385], [3.376, 7.621, 11.004], [6.569, 7.898, 8.944], [5.704, 0.952, 7.986], [3.088, 8.358, 13.592], [7.421, 6.482, 12.587], [2.527, 1.673, 10.087], [7.184, 9.766, 6.396], [5.627, 4.313, 5.768], [6.888, 3.154, 7.653], [1.871, 4.192, 11.063], [9.786, 10.264, 6.294], [10.114, 6.482, 6.672], [3.222, 9.884, 6.614], [6.782, 3.162, 6.024], [9.577, 7.762, 13.249], [9.339, 5.873, 15.037], [4.653, 4.762, 7.034], [9.652, 3.538, 6.309], [5.666, 6.008, 10.61], [1.187, 6.918, 14.673], [3.261, 10.345, 8.166], [5.774, 2.694, 10.05], [6.034, 5.732, 12.158], [2.068, 7.789, 10.062], [1.805, 9.424, 10.017], [10.351, 6.481, 13.888], [9.175, 4.836, 8.931], [6.327, 1.685, 5.534], [5.993, 0.391, 6.462], [6.938, 10.08, 10.368], [4.112, 7.98, 12.391], [0.166, 2.249, 6.167], [3.303, 5.57, 6.609], [0.161, 5.375, 12.761], [5.41, 5.811, 8.0], [2.508, 6.942, 7.026], [4.985, 9.326, 12.091], [5.526, 2.695, 11.663], [7.713, 8.855, 9.624], [2.224, 7.022, 8.619], [3.272, 8.268, 6.534], [9.987, 6.098, 8.264], [8.67, 9.215, 6.825], [1.891, 0.118, 5.993], [8.511, 8.039, 10.788], [4.352, 3.371, 7.87], [6.139, 1.267, 12.229], [10.084, 5.055, 5.862], [0.534, 0.724, 6.696], [9.908, 4.589, 10.354], [1.067, 7.062, 6.315], [9.446, 2.862, 13.747], [6.106, 4.096, 12.328], [8.748, 9.251, 8.446], [8.274, 3.358, 5.453], [9.363, 3.619, 7.892], [5.638, 2.512, 8.459], [3.935, 2.765, 11.956], [6.368, 10.166, 11.9], [4.886, 6.624, 12.913], [0.626, 5.261, 11.205], [4.597, 10.316, 5.894], [0.81, 0.624, 8.326], [6.348, 6.304, 9.199], [2.439, 2.698, 11.37], [2.472, 7.843, 14.992], [2.168, 0.381, 9.216], [7.698, 5.417, 9.195], [7.413, 9.275, 12.815], [0.968, 6.798, 10.778], [3.848, 7.554, 20.91], [7.255, 0.767, 22.511], [0.703, 5.026, 17.91], [2.022, 0.755, 26.115], [1.853, 9.41, 22.37], [7.969, 0.449, 19.081], [3.77, 7.154, 26.546], [3.77, 9.96, 26.487], [7.269, 9.962, 26.495], [7.272, 1.904, 26.545], [3.771, 4.711, 26.492], [1.762, 4.373, 20.927], [9.382, 2.333, 21.542], [5.986, 3.083, 17.126], [9.011, 4.758, 24.539], [7.636, 5.885, 21.918], [9.02, 7.479, 24.731], [9.02, 0.757, 26.117], [5.519, 10.006, 24.533], [9.076, 9.671, 21.034], [5.238, 3.37, 21.091], [5.766, 10.01, 22.453], [0.008, 8.76, 22.949], [2.021, 6.005, 26.119], [3.829, 8.907, 22.889], [5.185, 9.283, 20.656], [9.01, 10.006, 24.533], [0.219, 2.621, 19.236], [7.269, 4.713, 26.5], [5.52, 4.757, 24.538], [5.522, 0.756, 26.119], [7.301, 7.664, 15.649], [4.048, 6.062, 17.538], [4.549, 1.153, 21.829], [3.771, 1.902, 26.545], [0.272, 3.342, 25.019], [9.003, 4.31, 22.297], [1.765, 5.497, 22.48], [2.018, 4.753, 24.536], [3.328, 1.084, 15.402], [3.773, 8.591, 25.016], [2.022, 2.227, 24.727], [5.521, 7.478, 24.733], [2.018, 10.002, 24.532], [3.872, 0.339, 19.917], [8.937, 7.605, 22.135], [0.269, 9.961, 26.485], [0.272, 7.154, 26.545], [3.886, 3.248, 22.921], [5.986, 6.19, 17.768], [0.272, 8.59, 25.015], [1.925, 7.392, 21.729], [7.271, 3.347, 25.022], [9.187, 0.565, 22.492], [7.272, 7.155, 26.547], [3.772, 3.342, 25.019], [0.419, 3.63, 22.954], [5.661, 4.986, 22.282], [0.273, 1.902, 26.544], [9.02, 6.008, 26.122], [5.523, 2.229, 24.733], [3.365, 7.009, 19.074], [7.238, 6.275, 19.461], [5.522, 6.006, 26.123], [9.021, 2.23, 24.731], [0.27, 4.712, 26.49], [3.864, 5.967, 22.389], [1.038, 2.516, 21.17], [5.592, 6.376, 20.617], [2.021, 7.476, 24.729], [6.974, 4.142, 19.391], [7.27, 8.596, 25.019], [3.531, 7.227, 16.001], [3.28, 4.513, 16.385], [1.592, 3.467, 14.843], [2.417, 3.986, 15.602], [4.188, 4.168, 18.769], [10.398, 1.56, 13.297], [2.449, 0.216, 16.524], [7.227, 3.641, 22.964], [0.85, 0.714, 22.221], [2.601, 9.451, 20.524], [7.246, 8.551, 22.891], [8.529, 6.068, 17.692], [4.529, 2.551, 21.95], [9.997, 4.063, 18.581], [7.128, 8.42, 18.646], [3.524, 10.37, 17.864], [9.754, 9.185, 18.137], [5.626, 3.227, 18.75], [1.469, 1.964, 12.427], [1.853, 9.169, 15.799], [1.231, 1.167, 17.136], [10.214, 6.054, 22.446], [8.741, 7.487, 20.162], [8.979, 3.506, 17.368], [6.778, 4.991, 15.473], [9.233, 4.801, 20.035], [0.223, 0.57, 14.625], [2.569, 1.723, 20.19], [8.489, 9.356, 19.221], [7.848, 6.139, 16.049], [9.501, 0.667, 12.187], [5.45, 1.542, 19.172]]}, "structure_after_r2SCAN": {"cell_angstrom": [10.5, 10.5, 32.0], "elements": "O Si O O O O O O O O O O O Si Si Si O O Si Si O O O O Si Si O Si Si O Si O Si O O O O Si O Si Si O O O Si O O O O O Si O O O O O O O Si O Si O Si O O Si Si Si Si O O O Hf O O Hf Hf O O O O O O O O O O O O Hf O O O Hf O Hf O O O O O O Hf O Hf O O Hf Hf Hf O O Hf O O O Hf Hf O O O O Hf O Hf Hf O Hf O Hf O Hf O O Hf Hf O O O Hf O O O Hf O O O B O Tc Tc O O O O O B Tc O O O Tc O O O O O O O O O O Tc Tc O O", "tags": "01100111000100001100110111110001100100111000001010010110000111100011001111121122222111212221111211212221112211212222112211212122112221122211121211111111111111111111111111111111", "positions_angstrom": [[9.02, 7.674, 6.334], [8.212, 7.893, 12.368], [3.412, 7.619, 10.951], [6.569, 7.898, 8.944], [5.704, 0.952, 7.986], [3.014, 8.276, 13.514], [7.398, 6.476, 12.564], [2.519, 1.666, 10.095], [7.184, 9.766, 6.396], [5.627, 4.313, 5.768], [6.888, 3.154, 7.653], [1.935, 4.231, 10.966], [9.786, 10.264, 6.294], [10.114, 6.482, 6.672], [3.222, 9.884, 6.614], [6.782, 3.162, 6.024], [9.571, 7.686, 13.222], [9.261, 5.717, 14.92], [4.653, 4.762, 7.034], [9.652, 3.538, 6.309], [5.656, 5.995, 10.599], [1.145, 6.75, 14.628], [3.261, 10.345, 8.166], [5.767, 2.678, 10.05], [6.02, 5.708, 12.142], [2.078, 7.794, 10.053], [1.81, 9.425, 10.014], [10.305, 6.37, 13.826], [9.175, 4.836, 8.931], [6.327, 1.685, 5.534], [5.993, 0.391, 6.462], [6.93, 10.066, 10.373], [4.109, 7.941, 12.364], [0.166, 2.249, 6.167], [3.303, 5.57, 6.609], [0.176, 5.288, 12.699], [5.41, 5.811, 8.0], [2.508, 6.942, 7.026], [5.008, 9.279, 12.125], [5.519, 2.675, 11.661], [7.712, 8.852, 9.621], [2.224, 7.022, 8.619], [3.272, 8.268, 6.534], [9.987, 6.098, 8.264], [8.67, 9.215, 6.825], [1.891, 0.118, 5.993], [8.51, 8.024, 10.774], [4.352, 3.371, 7.87], [6.118, 1.243, 12.227], [10.084, 5.055, 5.862], [0.534, 0.724, 6.696], [9.935, 4.572, 10.328], [1.067, 7.062, 6.315], [9.189, 2.869, 13.659], [6.105, 4.077, 12.31], [8.748, 9.251, 8.446], [8.274, 3.358, 5.453], [9.363, 3.619, 7.892], [5.638, 2.512, 8.459], [3.927, 2.755, 11.951], [6.373, 10.146, 11.908], [4.862, 6.581, 12.9], [0.662, 5.255, 11.15], [4.597, 10.316, 5.894], [0.81, 0.624, 8.326], [6.348, 6.304, 9.199], [2.435, 2.726, 11.346], [2.399, 7.723, 14.897], [2.168, 0.381, 9.216], [7.698, 5.417, 9.195], [7.448, 9.273, 12.809], [0.978, 6.808, 10.779], [3.717, 7.115, 20.722], [7.124, 0.307, 22.356], [0.551, 4.547, 17.777], [1.88, 0.278, 25.906], [1.707, 8.933, 22.155], [7.825, -0.011, 18.867], [3.629, 6.676, 26.337], [3.629, 9.484, 26.278], [7.128, 9.485, 26.286], [7.131, 1.427, 26.336], [3.63, 4.234, 26.283], [1.621, 3.896, 20.734], [9.235, 1.863, 21.358], [5.795, 2.698, 16.789], [8.87, 4.281, 24.33], [7.486, 5.416, 21.725], [8.879, 7.002, 24.522], [8.879, 0.28, 25.908], [5.378, 9.529, 24.324], [8.908, 9.209, 20.837], [5.066, 2.966, 20.814], [5.638, 9.559, 22.256], [-0.141, 8.284, 22.733], [1.88, 5.528, 25.91], [3.693, 8.45, 22.673], [5.064, 8.844, 20.454], [8.869, 9.529, 24.324], [0.04, 2.105, 19.071], [7.128, 4.236, 26.291], [5.379, 4.28, 24.329], [5.381, 0.279, 25.91], [7.154, 7.394, 15.563], [3.899, 5.763, 17.296], [4.472, 0.725, 21.584], [3.63, 1.424, 26.336], [0.131, 2.865, 24.81], [8.847, 3.83, 22.094], [1.617, 5.036, 22.272], [1.877, 4.276, 24.328], [3.213, 0.964, 15.234], [3.632, 8.114, 24.807], [1.881, 1.75, 24.518], [5.38, 7.001, 24.524], [1.877, 9.525, 24.323], [3.763, -0.093, 19.725], [8.787, 7.122, 21.93], [0.128, 9.484, 26.276], [0.131, 6.676, 26.336], [3.796, 2.79, 22.7], [5.851, 5.81, 17.495], [0.13, 8.113, 24.806], [1.782, 6.933, 21.508], [7.13, 2.87, 24.813], [9.044, 0.096, 22.315], [7.131, 6.678, 26.338], [3.631, 2.865, 24.81], [0.282, 3.154, 22.751], [5.499, 4.517, 22.081], [0.132, 1.425, 26.335], [8.878, 5.531, 25.913], [5.382, 1.752, 24.524], [3.24, 6.612, 18.874], [7.06, 5.864, 19.24], [5.381, 5.53, 25.914], [8.88, 1.753, 24.522], [0.129, 4.235, 26.281], [3.714, 5.512, 22.195], [0.897, 2.04, 20.984], [5.446, 5.931, 20.42], [1.88, 6.999, 24.52], [6.776, 3.737, 19.079], [7.129, 8.119, 24.81], [3.464, 7.144, 15.916], [2.98, 4.388, 16.035], [1.095, 3.183, 14.888], [2.016, 3.781, 15.458], [3.98, 3.778, 18.43], [10.31, 1.683, 13.277], [2.332, 0.08, 16.342], [7.07, 3.167, 22.749], [0.698, 0.232, 22.018], [2.487, 9.02, 20.324], [7.102, 8.088, 22.682], [8.388, 5.637, 17.501], [4.42, 2.119, 21.692], [9.848, 3.558, 18.411], [6.959, 7.961, 18.486], [3.4, 10.095, 17.631], [9.624, 8.712, 17.985], [5.428, 2.844, 18.41], [1.412, 2.12, 12.432], [1.692, 9.062, 15.618], [1.141, 1.034, 16.99], [10.07, 5.575, 22.235], [8.609, 7.002, 19.954], [8.832, 3.043, 17.183], [6.718, 4.709, 15.187], [9.061, 4.289, 19.846], [0.034, 0.608, 14.557], [2.445, 1.267, 20.012], [8.338, 8.899, 19.04], [7.716, 5.855, 15.881], [9.573, 0.786, 12.057], [5.264, 1.169, 18.865]]}, "run_times": ["melt and quench of 2 cells with the learned potential PET-MAD, 64 runs (176 atoms): 3,810 to 7,221 s each on 4 vCPUs (AMD EPYC).", "r²SCAN relaxation, 127 runs (176 atoms): 197 to 989 s each on 16 vCPUs (AMD EPYC, Intel Xeon).", "HSE06 single point, 3 runs (176 atoms): 1,290 to 1,454 s each on 16 vCPUs (AMD EPYC, Intel Xeon)."]}